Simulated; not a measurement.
{"formula": "Pd8SbP2", "space_group": "C2/m", "property": "plasma frequency and Fermi velocity", "method": {"name": "r²SCAN", "program": "The DFT code and BoltzTraP2 26.3.1", "known_error": "In our tests on 28 metals, its plasma frequencies missed the measured ones by 13% in the median and were mostly too high, most of all in the magnets Fe and FeSn, at 1.7 and 2.6 times the measured."}, "notes": ["BoltzTraP2 interpolated the bands from 2684 irreducible k-points. The sums over the Fermi surface are at 300 K, without spin–orbit coupling. The plasma frequency is Drude's, unscreened. All electrons are taken to have one mean free path λ, which isn't calculated. Correlations that make electrons heavier are left out."], "values": {"plasma_frequency_eV": 4.06, "rms_fermi_velocity_1e5_m_per_s": 5.53, "resistivity_times_mean_free_path_1e-16_ohm_m2": 17.5, "lowest_plasma_frequency_eV": 3.71, "highest_plasma_frequency_eV": 4.37, "resistivity_times_mean_free_path_along_best_axis_1e-16_ohm_m2": 16.3, "resistivity_times_mean_free_path_along_worst_axis_1e-16_ohm_m2": 19.6}, "structure": {"cell": {"a": 14.658, "b": 4.014, "c": 6.238, "beta": 113.79}, "sites": [["Pd", "4i", 0.0948, 0, 0.481], ["Pd", "4i", 0.1818, 0, 0.9757], ["Pd", "4i", 0.3091, 0, 0.6834], ["Pd", "4i", 0.4602, 0, 0.2361], ["Sb", "2a", 0, 0, 0], ["P", "4i", 0.3194, 0, 0.3228]], "relaxed_in": "r²SCAN", "starting_structure": "a calculated one from the Alexandria database"}, "ground_state": {"method": "r²SCAN", "program": "dft", "energy_above_hull_meV_per_atom": 26, "magnetic_order": "none"}, "notes_on_the_results": {"notes": ["The plasma frequency is 4.37 eV along b, 4.09 along c and 3.71 normal to the bc plane, with a root mean square of 4.06. On their own k-mesh, these sums have 0.32 states per eV and atom at the Fermi level.", "The resistivity times λ is 16.3 × 10⁻¹⁶ Ω m² along b, 16.9 at 3° from c and 19.6 at 3° from the normal to the bc plane, with a harmonic mean of 17.5.", "The remaining notes are on the crystal's structure and ground state.", "Another structure of this formula, one from Alexandria in space group C2/m too but with its atoms arranged differently, lies 20 meV per atom below the crystal."]}, "run_times": {"this_property": ["r²SCAN single point with band energies, 9 runs (11 atoms, 300 k-points): from 9 s (bands at 137 k-points) to 40 s (bands at 320 k-points) on 16 vCPUs, summing to 3.7 min.", "BoltzTraP2, band interpolation and Boltzmann transport, 4 runs (11 atoms, 5 bands): from 5 s (137 irreducible k-points) to 37 s (2,684 irreducible k-points) on 4 vCPUs, summing to 54 s.", "Together these used 63 vCPU-minutes."]}}